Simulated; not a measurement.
{"formula": "CuCl", "space_group": "Pa-3", "property": "orbital make-up of the electronic states", "method": {"name": "r²SCAN, with Löwdin's projections of the states", "program": "our DFT code", "known_error": "In our tests on 61 crystals, our DFT code and VASP agreed within 0.05 eV on a centre and 1 point on a share nine times in ten, but another choice of orbitals often changes a share by 10 to 60% of itself, and typically moves a centre by 0.1 eV, or by 0.3 for an early metal's d and 0.7 for a metal's p."}, "notes": ["Our DFT code projects the states on free atoms' orbitals, made orthogonal by Löwdin's method, and our own script averages over energy, so counts and shares are approximate.", "A shell's centre is the mean energy of the middle 80% of its filled states, over all its element's atoms, and its marks are the means around their 10% and 90% points. Its count includes its share of the bonds, so a formally empty shell has one too.", "Energies are from the valence-band top, and states are counted down to −12 eV, or −17 for Cl 3p. A shell may have gaps between its marks, so its centre is a mean and needn't be a level. Weight in a distant band can pull a mark far out, and the centre too.", "The shares of the highest filled and the lowest empty state are means over any states that are degenerate with them. Those within 0.3 eV can differ, since a flatter band nearby can outweigh that state.", "The remaining notes are on the crystal's structure and ground state.", "Another structure of this formula, one from Alexandria in space group I4/m, lies 49 meV per atom below the crystal.", "A real form can lie above another if it is made at high pressure or temperature. DFT can also misrank two forms, as r²SCAN puts rutile above anatase, and hcp Co above bcc.", "r²SCAN binds monovalent Cu in halides too weakly against divalent Cu and the metal, by 0.3 to 0.5 eV for each Cu atom in our tests against measurement. So it makes the real CuCl, CuBr and CuI unstable, and halides with less Cu too stable.", "r²SCAN puts Cu's and Ag's filled d levels too high, so such a compound's gap is typically 1 to 2 eV too narrow, and can close."], "caution": "Some of these results are doubtful; see the notes after them.", "structure": {"cell": {"a": 6.513}, "sites": [["Cu", "8c", 0.1188, 0.1188, 0.1188], ["Cl", "8c", 0.3432, 0.3432, 0.3432]], "relaxed_in": "r²SCAN", "starting_structure": "a calculated one from the Materials Project"}, "values": {"filled_shells": {"Cu 3d": {"electrons_per_atom": 9.8, "centre_eV": -1.24, "lower_mark_eV": -2.7, "upper_mark_eV": -0.5}, "Cl 3p": {"electrons_per_atom": 5.6, "centre_eV": -5.08, "lower_mark_eV": -6.5, "upper_mark_eV": -2.0}}, "shares_within_0.3_eV_of_the_valence_band_top_percent": {"Cu 3d": 77, "Cl 3p": 21, "the rest": 1}, "shares_within_0.3_eV_of_the_conduction_band_bottom_percent": {"Cu 3d": 9, "Cl 3p": 5, "the rest": 86}, "shares_of_the_highest_filled_state_percent": {"Cu 3d": 73, "Cl 3p": 27, "the rest": 1}, "shares_of_the_lowest_empty_state_percent": {"Cu 3d": 9, "the rest": 91}}, "ground_state": {"method": "r²SCAN", "program": "our DFT code", "energy_above_hull_meV_per_atom": 77, "magnetic_order": "none"}, "notes_on_the_results": {"notes": ["The rest of the states lies in shells that aren't named, such as most elements' outer s, or in no orbital, as between the atoms. At the conduction-band bottom it is so large that the named shells are a poor description. Most metals' empty p shells aren't projected on, so their neighbours' counts and shares take in part of that weight."]}, "run_times": {"this_property": ["Our DFT code, r²SCAN single point with density of states (16 atoms, 5×5×5 k-mesh, 9×9×9 k-mesh for the density of states): 11 s on 16 vCPUs (AMD EPYC)."]}}